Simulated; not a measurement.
{"material": "amorphous Sn₄₁Al₃₀Ga₂₉ oxide", "family": "amorphous oxide semiconductors", "design": {"base": "Sn", "second": "Al", "second_percent": 30, "third": "Ga", "third_percent": 29, "fourth": null, "fourth_percent": 0}, "nominal_atomic_percent": {"Al": 11.09, "Ga": 10.72, "O": 63.03, "Sn": 15.16}, "method": "One cell of this glass, which learned potentials quenched from the melt and DFT then relaxed. One cell's values scatter about the glass's. Springs kept the hot anions from pairing. So fast a quench leaves more disorder than a real glass has, and the composition may really crystallise or unmix. VASP then calculated the cells in r²SCAN+rVV10 at one k-point, without spin. A cell counts as relaxed if no force is over 0.15 eV/Å. A learned potential proposes how the ions follow a strain or a field, and directions in which it slides are pinned. That can leave one cell's modulus a fifth too high. The moduli are Voigt's averages, an upper bound. Neighbours are counted within 1.32 times the cation's usual distance to its three nearest anions, and their means are over the cations. The mean bond length averages each kind of bond's median. The formation energy is from the elements' crystals and molecules, whose runs had their own cutoff and k-meshes, with no correction. The electrons' responses are plain r²SCAN's. The spectrum is of independent electrons on a finer mesh, with the empty bands raised by HSE06's shift. Tauc's line is fitted where α is 30,000 to 200,000 per cm, and no gap is given where it ends well below the cells' lowest transitions. The index is at 633 nm, from ε∞ in a finite field, with that spectrum's dispersion.", "check_against_measurements": {"summary": "Against measurements on dense films and bulk glasses of oxides and oxynitrides, this method's mean error, and its root-mean-square error in a change, were: density 1% low and 5% (45 cases); Young's modulus 18% low and 21% (29 cases); index 1% high and 3% (34 cases); dielectric constant κ 3% low and 37% (76 cases); Tauc gap 13% low and 23% (31 cases, and 1 with no value). Over amorphous materials of all sorts, they were 1% high and 2% for 50 bond lengths, and 1% high and 13% for 53 coordination numbers. No formation energy or thermal conductivity was compared.", "properties": {"density": {"bar": "met", "least_change_taken_as_resolved": "12%"}, "Young's modulus": {"bar": "missed, with an error in a change of 21% (23% among films), against a bar of 11% and 64% for predicting no change", "least_change_taken_as_resolved": "26%"}, "refractive index": {"bar": "missed, with an error in a change of 4.1% among films, against a bar of 3.5% and 19% for predicting no change", "least_change_taken_as_resolved": "7%"}, "dielectric constant κ": {"bar": "missed, with an error in a change of 37% (45% among films), against a bar of 15% and 90% for predicting no change", "least_change_taken_as_resolved": "57%"}, "mean bond length": {"bar": "missed, with an error in a change of 2.7% among films, against a bar of 2% and 22% for predicting no change", "least_change_taken_as_resolved": "4%"}, "mean coordination number": {"bar": "missed, with an error in a change of 13% (15% among films), against a bar of 10% and 69% for predicting no change", "least_change_taken_as_resolved": "17%"}}}, "atoms_in_the_cell": {"Al": 11, "Ga": 11, "O": 63, "Sn": 15}, "density_g_per_cm3": 5.33, "youngs_modulus_gpa": 119.666, "mean_coordination": 5.297, "mean_bond_length_angstrom": 1.966, "formation_energy_ev_per_atom": -2.184, "bulk_modulus_gpa": 112.157, "shear_modulus_gpa": 45.253, "failures": [], "structure_from_the_learned_potential": {"cubic_cell_side_angstrom": 10.636, "positions_angstrom": {"Al": [[9.006, 1.855, 6.262], [5.708, 6.298, 3.255], [8.135, 0.007, 8.843], [3.485, 2.719, 4.325], [0.761, 6.026, 10.089], [3.213, 10.436, 4.791], [2.987, 10.251, 10.497], [6.857, 8.816, 6.41], [6.075, 1.152, 4.988], [9.034, 6.961, 0.585], [8.04, 10.085, 0.91]], "Ga": [[1.483, 6.094, 5.34], [4.494, 6.715, 6.412], [0.194, 0.163, 8.614], [5.339, 0.957, 9.885], [7.562, 9.134, 3.595], [2.33, 2.092, 2.1], [9.619, 2.147, 1.406], [5.117, 10.27, 2.386], [0.094, 9.145, 0.282], [2.61, 4.899, 8.113], [6.929, 5.78, 10.219]], "O": [[6.916, 10.05, 5.09], [0.922, 4.427, 9.122], [8.131, 7.529, 6.212], [5.119, 2.85, 4.991], [6.733, 9.475, 2.006], [3.922, 0.041, 9.01], [4.395, 6.779, 2.158], [7.484, 4.148, 9.572], [7.06, 0.26, 10.198], [9.795, 5.879, 7.921], [10.506, 9.178, 7.609], [9.488, 10.31, 9.953], [3.302, 3.283, 8.852], [1.385, 9.873, 9.802], [8.939, 0.494, 2.041], [2.461, 10.318, 6.5], [9.794, 5.333, 0.095], [10.468, 7.563, 9.983], [7.475, 2.168, 5.478], [5.318, 8.217, 6.75], [3.172, 8.526, 0.665], [4.01, 9.282, 3.53], [0.587, 1.392, 2.276], [2.428, 6.387, 9.295], [7.504, 6.138, 1.288], [2.648, 2.383, 5.966], [9.815, 3.294, 6.959], [2.685, 7.303, 6.202], [1.662, 6.267, 1.076], [9.074, 0.929, 7.738], [6.788, 4.445, 7.245], [5.439, 1.864, 8.078], [2.009, 6.498, 3.583], [5.159, 5.815, 4.902], [6.233, 4.57, 2.932], [1.724, 3.652, 1.139], [7.142, 7.326, 3.725], [8.177, 4.944, 4.533], [7.663, 9.261, 7.932], [4.331, 5.26, 7.536], [7.759, 2.932, 1.601], [0.921, 9.258, 1.959], [9.346, 9.05, 4.038], [5.125, 5.502, 10.136], [9.986, 3.654, 2.46], [7.894, 7.222, 9.688], [0.114, 7.324, 5.668], [0.083, 5.008, 4.604], [10.076, 2.5, 10.208], [3.943, 3.126, 2.534], [1.563, 9.485, 4.359], [4.544, 0.08, 0.77], [9.028, 8.637, 1.141], [4.606, 0.472, 5.748], [1.753, 4.749, 6.524], [1.391, 1.528, 8.273], [5.379, 2.69, 10.587], [5.909, 1.138, 3.153], [1.922, 3.549, 3.857], [9.726, 6.316, 2.602], [10.325, 1.439, 5.078], [2.985, 1.106, 3.634], [2.449, 1.278, 0.405]], "Sn": [[9.439, 4.162, 8.903], [9.126, 6.792, 4.583], [6.491, 4.205, 5.356], [1.302, 8.782, 6.301], [3.481, 1.239, 7.424], [1.557, 2.692, 9.964], [8.302, 4.692, 2.463], [0.767, 3.225, 5.579], [3.599, 6.56, 0.299], [2.514, 8.182, 2.631], [9.061, 7.672, 8.078], [0.921, 4.947, 2.585], [5.458, 3.818, 8.662], [5.767, 2.802, 1.917], [10.564, 10.518, 3.367]]}}, "structure_relaxed_by_dft": {"cubic_cell_side_angstrom": 10.627, "positions_angstrom": {"Al": [[9.006, 1.843, 6.255], [5.699, 6.295, 3.255], [8.111, 0.018, 8.839], [3.493, 2.712, 4.316], [0.771, 6.014, 10.098], [3.213, 10.422, 4.795], [2.973, 10.247, 10.486], [6.842, 8.823, 6.402], [6.076, 1.156, 4.984], [9.03, 6.95, 0.586], [8.047, 10.066, 0.895]], "Ga": [[1.472, 6.088, 5.35], [4.494, 6.714, 6.42], [0.177, 0.179, 8.616], [5.327, 0.954, 9.878], [7.552, 9.137, 3.57], [2.332, 2.093, 2.095], [9.606, 2.134, 1.41], [5.106, 10.269, 2.394], [0.095, 9.124, 0.283], [2.613, 4.891, 8.11], [6.914, 5.794, 10.197]], "O": [[6.906, 10.048, 5.08], [0.916, 4.437, 9.115], [8.107, 7.527, 6.201], [5.12, 2.856, 4.995], [6.718, 9.466, 1.974], [3.908, 0.036, 8.998], [4.379, 6.78, 2.163], [7.474, 4.141, 9.579], [7.045, 0.264, 10.201], [9.734, 5.854, 7.879], [10.483, 9.177, 7.601], [9.45, 10.294, 9.965], [3.299, 3.258, 8.833], [1.377, 9.862, 9.781], [8.926, 0.475, 2.056], [2.47, 10.302, 6.504], [9.789, 5.322, 0.102], [10.465, 7.543, 9.957], [7.482, 2.167, 5.464], [5.31, 8.222, 6.79], [3.182, 8.541, 0.66], [4.013, 9.258, 3.549], [0.587, 1.392, 2.293], [2.431, 6.385, 9.29], [7.505, 6.134, 1.275], [2.646, 2.363, 5.947], [9.823, 3.275, 6.95], [2.678, 7.298, 6.224], [1.668, 6.276, 1.082], [9.069, 0.939, 7.746], [6.81, 4.403, 7.246], [5.448, 1.851, 8.065], [2.004, 6.494, 3.593], [5.17, 5.82, 4.907], [6.228, 4.574, 2.911], [1.718, 3.663, 1.126], [7.127, 7.326, 3.71], [8.172, 4.956, 4.517], [7.65, 9.273, 7.914], [4.349, 5.243, 7.537], [7.756, 2.925, 1.583], [0.935, 9.243, 1.962], [9.338, 9.03, 4.036], [5.108, 5.51, 10.13], [9.98, 3.648, 2.468], [7.897, 7.23, 9.671], [0.1, 7.324, 5.681], [0.082, 4.999, 4.603], [10.065, 2.485, 10.188], [3.945, 3.122, 2.529], [1.56, 9.476, 4.369], [4.514, 0.115, 0.786], [9.028, 8.615, 1.157], [4.607, 0.474, 5.739], [1.758, 4.73, 6.522], [1.384, 1.538, 8.252], [5.364, 2.704, 10.57], [5.924, 1.148, 3.152], [1.927, 3.538, 3.848], [9.729, 6.319, 2.592], [10.326, 1.415, 5.082], [3.006, 1.09, 3.618], [2.416, 1.271, 0.397]], "Sn": [[9.423, 4.152, 8.886], [9.113, 6.81, 4.565], [6.501, 4.207, 5.354], [1.299, 8.776, 6.307], [3.478, 1.238, 7.419], [1.551, 2.694, 9.947], [8.299, 4.692, 2.448], [0.774, 3.217, 5.568], [3.603, 6.585, 0.29], [2.526, 8.164, 2.633], [9.054, 7.67, 8.054], [0.921, 4.945, 2.584], [5.466, 3.802, 8.659], [5.768, 2.804, 1.908], [10.566, 10.497, 3.368]]}}, "run_times": ["melt and quench on the learned potential PET-MAD-S 1.6 (with VASP's single points, to correct its pressure), 6 runs (100 to 103 atoms): 2,256 to 6,152 s each on 16 vCPUs (AMD EPYC, Intel Xeon).", "r²SCAN+rVV10 relaxation in VASP, 6 runs (100 to 103 atoms): 622 to 1,260 s each on 16 vCPUs (AMD EPYC, Intel Xeon).", "r²SCAN response to a field in VASP, 4 runs (100 to 103 atoms): 1,522 to 3,591 s each on 16 vCPUs (AMD EPYC, Intel Xeon).", "r²SCAN+rVV10 force constants in VASP, 4 runs (100 to 103 atoms): 1,262 to 1,665 s each on 16 vCPUs (AMD EPYC, Intel Xeon).", "r²SCAN+rVV10 elastic constants in VASP, 6 runs (100 to 103 atoms): 1,824 to 3,226 s each on 16 vCPUs (AMD EPYC, Intel Xeon).", "HSE06 levels in VASP, 4 runs (100 to 103 atoms): 186 to 293 s each on 16 vCPUs (AMD EPYC, Intel Xeon).", "r²SCAN optical spectrum in VASP, 4 runs (100 to 103 atoms): 1,367 to 2,329 s each on 16 vCPUs (AMD EPYC, Intel Xeon)."]}